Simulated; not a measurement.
{"formula": "KSrHgBi", "space_group": "F-43m", "property": "spin–orbit splittings at the band edges", "method": {"name": "r²SCAN with spin–orbit coupling", "program": "dft", "known_error": "In our tests on 11 semiconductors with no atom heavier than tellurium, r²SCAN's split-off energies were typically 5% under the measured ones (in Carrier and Wei, arXiv:cond-mat/0403409), while its gaps are usually too narrow, and its spin splittings have had only one test against measurement (Sakano et al., arXiv:1205.3005)."}, "notes": ["The bands, and so the gap, were made self-consistent with spin–orbit coupling, with no atom moved.", "Coordinates of k are in the reciprocal axes of the conventional cell.", "The remaining notes are on the crystal's structure and ground state.", "The ground state's two gaps alone don't show whether spin–orbit coupling has inverted the bands.", "Without spin–orbit coupling, the gap in r²SCAN+rVV10 of a compound of Pb, Bi or Po can be far wider than the real one, as it is in PbTe and Bi₂Te₃.", "With spin–orbit coupling a gap in r²SCAN+rVV10 is usually too narrow, unless the bands are inverted, so it needn't be nearer the real one than the gap without."], "caution": "Some of these results are doubtful; see the notes after them.", "values": {"r²SCAN_gap_without_the_coupling_eV": 1.06, "r²SCAN_gap_with_the_coupling_eV": 0.55, "valence_top_at": "near k = (0.5, 0.5, 0.49)", "conduction_bottom_at": "near k = (0.5, 0.5, 0.49)", "valence_spin_splitting_meV": 5, "valence_spin_splitting_coefficient_α_eV_Å": 0.38, "conduction_spin_splitting_meV": 17, "conduction_spin_splitting_coefficient_α_eV_Å": 0.76}, "structure": {"cell": {"a": 8.12}, "sites": [["K", "4a", 0, 0, 0], ["Sr", "4b", 0.5, 0.5, 0.5], ["Hg", "4c", 0.25, 0.25, 0.25], ["Bi", "4d", 0.75, 0.75, 0.75]], "relaxed_in": "r²SCAN+rVV10", "starting_structure": "a calculated one from the Open Quantum Materials Database"}, "ground_state": {"method": "r²SCAN+rVV10", "program": "dft", "energy_above_hull_meV_per_atom": 0, "magnetic_order": "none"}, "notes_on_the_results": {"notes": ["In so narrow a gap the coupling may have inverted the bands, which this calculation doesn't check.", "Without the coupling, the conduction edge at L has three levels within 362 meV. With it, the second pair of levels there lies 611 meV higher than the first, and the third 860 meV higher. The closest fit to one threefold level has a split-off energy of 665 meV. That doesn't count as a value, since levels so far apart may be unrelated, and fit by chance.", "Without the coupling, the valence edge isn't a threefold level that lies clear of the other bands, so it gets no split-off energy.", "Spins at the valence edge: the band's two branches lie 4.9 meV apart. The edge lies 0.008 Å⁻¹ from L, where time reversal makes them meet, and under 1 meV higher than the band there. Near L they part by 2αk, with a linear coefficient α of 0.38 eV Å across [1 1 1] and next to nothing along it. The spins circle round the point at right angles to k, in Rashba's pattern. Their component along any one axis makes up at most 50% of their squared length, with each direction of k weighted by its splitting squared. The points that are equivalent to it, or nearly, have other axes, and over them all the share is 33%. Rashba's pattern makes up 100% of the spins' squared length, with the same weights.", "Spins at the conduction edge: the band's two branches lie 17 meV apart. The edge lies 0.011 Å⁻¹ from L, where time reversal makes them meet, and 3.1 meV lower than the band there. Near L they part by 2αk, with a linear coefficient α of 0.76 eV Å across [1 1 1] and next to nothing along it. The spins circle round the point at right angles to k, in Rashba's pattern. Their component along any one axis makes up at most 50% of their squared length, with each direction of k weighted by its splitting squared. The points that are equivalent to it, or nearly, have other axes, and over them all the share is 33%. Rashba's pattern makes up 100% of the spins' squared length, with the same weights."]}, "run_times": {"this_property": ["r²SCAN single point, 2 runs (4 atoms): 5 s (4×4×4 k-mesh) and 6 s (7×7×7 k-mesh) on 4 vCPUs (AMD EPYC).", "r²SCAN single point with band energies, 4 runs (4 atoms, 4×4×4 k-mesh): from 4 s (bands at 18 k-points) to 9 s (bands at 33 k-points) on 4 vCPUs (AMD EPYC), summing to 22 s.", "r²SCAN+SOC single point with band energies (4 atoms, 4×4×4 k-mesh, with a search for the band edges over many further k-points): 9 s on 16 vCPUs (AMD EPYC).", "Together these used 4.6 vCPU-minutes."]}}